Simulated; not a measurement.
{"formula": "LuTeBr", "space_group": "Pmmn", "property": "spin–orbit splittings at the band edges", "method": {"name": "r²SCAN with spin–orbit coupling", "program": "dft", "known_error": "In our tests on 11 semiconductors with no atom heavier than tellurium, r²SCAN's split-off energies were typically 5% under the measured ones (in Carrier and Wei, arXiv:cond-mat/0403409), while its gaps are usually too narrow, and its spin splittings have had only one test against measurement (Sakano et al., arXiv:1205.3005)."}, "notes": ["The bands, and so the gap, were made self-consistent with spin–orbit coupling, with no atom moved.", "The crystal has an inversion, which with time reversal keeps every level twofold, so no band's spins are split.", "Coordinates of k are in the reciprocal axes of the conventional cell.", "The remaining notes are on the crystal's structure and ground state.", "The gap in r²SCAN+rVV10 is typically 20 to 30% too narrow, by our tests."], "structure": {"origin_choice": 2, "cell": {"a": 4.104, "b": 5.966, "c": 8.049}, "sites": [["Lu", "2a", 0.25, 0.25, 0.1453], ["Te", "2b", 0.25, 0.75, 0.1291], ["Br", "2b", 0.25, 0.75, 0.626]], "relaxed_in": "r²SCAN+rVV10", "starting_structure": "a calculated one from the Alexandria database"}, "values": {"r²SCAN_gap_without_the_coupling_eV": 1.52, "r²SCAN_gap_with_the_coupling_eV": 1.42, "valence_top_at": "zone-boundary point k = (0, 0, 0.5)", "conduction_bottom_at": "near k = (0.5, 0.04, 0)", "valence_spin_splitting_meV": 0, "valence_spin_splitting_coefficient_α_eV_Å": 0, "conduction_spin_splitting_meV": 0, "conduction_spin_splitting_coefficient_α_eV_Å": 0}, "ground_state": {"method": "r²SCAN+rVV10", "program": "dft", "energy_above_hull_meV_per_atom": 22, "magnetic_order": "none"}, "notes_on_the_results": {"notes": ["Without the coupling, neither edge is a threefold level that lies clear of the other bands, so no split-off energy is given."]}, "run_times": {"this_property": ["r²SCAN single point, 2 runs (6 atoms): 5 s (48 k-points) and 12 s (200 k-points) on 4 vCPUs (AMD EPYC).", "r²SCAN single point with band energies, 3 runs (6 atoms, 48 k-points): from 6 s (bands at 19 k-points) to 13 s (bands at 87 k-points) on 4 vCPUs (AMD EPYC), summing to 25 s.", "r²SCAN+SOC single point with band energies (6 atoms, 48 k-points, with a search for the band edges over many further k-points): 8 s on 16 vCPUs (AMD EPYC).", "Together these used 4.9 vCPU-minutes."]}}